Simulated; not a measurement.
{"formula": "MnPS3", "space_group": "C2/m", "property": "lattice thermal conductivity", "of": {"temperature_K": 300}, "method": {"name": "the phonons' Boltzmann equation with three-phonon, four-phonon and isotope scattering but none by spins, and wave-like tunnelling between branches, on forces from r²SCAN+rVV10", "program": "The DFT code, phono3py 4.13 and FourPhonon 1.3, with our own scripts for the force constants", "known_error": "In our test of r²SCAN+rVV10 near 300 K on 14 crystals of layers or chains, and none of molecules, it was typically a factor of 1.4 from the measured value, and mostly too high. None of those was a metal or a magnet, or held hydrogen."}, "notes": ["The crystal is taken as perfectly ordered, and any mixing of its elements on one kind of site, as in a solid solution, would usually lower the conductivity, and greatly if their masses differ widely.", "The conductivity is a mean over directions, for the perfect lattice as it is at 0 K, whether or not that survives to this temperature.", "The force constants were fitted to the forces in 142 randomly displaced supercells, with Born charges found by perturbation theory with PBEsol+U, on the crystal as relaxed in that, with a U of 3.9 eV on Mn.", "Across weak bonds the value is the least sure: in three layered crystals, other random supercells moved it by 11 to 24%, and the ratio of the best direction to the worst by up to 37%.", "The forces are those of the antiferromagnetic state that was calculated, at 0 K. Heat that the spins carry is left out, and so is their scattering of phonons. That scattering would lower the lattice's part, above all where the spins are disordered. In our test at 300 K, MnF₂, MnO and MnTe, and NiO and Fe₂O₃ with a U, came out at 0.7 to 1.4 times their measured conductivities, but Cr₂O₃ at 3.4 times.", "The strongest bonds set the cubic forces' share, which says little of a loosely held atom.", "The carriers' medians are weighted by the heat that each mode carries, and that of the free path needn't be the product of the other two. These medians follow whichever modes still carry the heat, so more scattering can raise them.", "The carriers' speed along a direction is only its part that way, and the figures that name no direction are of the mean.", "Branches are counted from the lowest at each wavevector.", "The phonons' mesh has 990 wavevectors, and a listed mode's share of the heat is that of all its equivalent wavevectors together. The modes nearest Γ also stand for the longer waves that the mesh misses, so their shares, and those of the lowest frequencies, depend on the mesh.", "Tunnelling between branches is in the conductivity, and is left out of the shares of the heat and of the medians.", "The grains' walls are taken to scatter every phonon. The values by axis within one grain have the bulk crystal's tunnelling.", "An element's sites are numbered in the order in which the structure lists them.", "The heat capacity and the diffusivity too are the vibrations' alone.", "Wavevectors q are in the reciprocal axes of the conventional cell.", "The remaining notes are on the crystal's structure and ground state.", "Without a U, the gap in r²SCAN+rVV10 of a compound with moments on an open d shell can be several times too narrow.", "r²SCAN+rVV10 can choose the wrong magnetic order, or give one to a crystal that really has none."], "values": {"conductivity_W_per_m_K": 5.0, "conductivity_by_axis_W_per_m_K": {"a": 6.9, "b": 6.1, "c": 2.5}, "principal_conductivities_W_per_m_K": [2.0, 6.1, 6.9], "isotopically_pure_conductivity_W_per_m_K": 5.0, "conductivity_in_100_nm_grains_W_per_m_K": 3.0, "conductivity_by_axis_within_one_100_nm_grain_W_per_m_K": {"a": 4.2, "b": 4.0, "c": 1.2}, "frequency_below_which_heat_is_carried_in_100_nm_grains_cm-1": {"50%": 58, "90%": 121}, "percent_of_heat_by_the_lowest_three_branches_in_100_nm_grains": 74, "lattice_thermal_diffusivity_mm2_per_s": 2.9, "isochoric_heat_capacity_MJ_per_m3_K": 1.74, "heat_carriers": {"median_free_path_nm": 53, "median_speed_km_per_s": 3.2, "median_lifetime_ps": 16, "percent_of_heat_capacity_that_carries_half_the_heat": 0.85}, "heat_carriers_along_the_best_direction": {"median_speed_km_per_s": 3.0, "median_lifetime_ps": 14, "percent_of_heat_capacity_that_carries_half_the_heat": 0.5}, "heat_carriers_along_the_worst_direction": {"median_speed_km_per_s": 2.1, "median_lifetime_ps": 57, "percent_of_heat_capacity_that_carries_half_the_heat": 0.09}, "frequency_below_which_heat_is_carried_cm-1": {"50%": 48, "90%": 104}, "percent_of_heat_by_frequency_cm-1": {"0 to 20": 8, "20 to 40": 33, "40 to 60": 25, "60 to 80": 15, "80 to 100": 8, "100 to 120": 5, "120 to 140": 2, "over 140": 4}, "percent_of_heat_by_branch": {"1": 25, "2": 27, "3": 31, "4": 10, "5": 1, "6": 1, "7 to 30": 6}, "modes_that_carry_the_most_heat": [{"branch": 3, "at": "q = (1/11, 0, 0)", "equivalent_wavevectors": 2, "frequency_cm-1": 30, "speed_km_per_s": 5.9, "lifetime_ps": 50, "percent_of_heat": 2.3}, {"branch": 3, "at": "q = (0, 1/5, 1/9)", "equivalent_wavevectors": 4, "frequency_cm-1": 40, "speed_km_per_s": 5.5, "lifetime_ps": 26, "percent_of_heat": 2.2}, {"branch": 3, "at": "q = (1/11, 0, −1/9)", "equivalent_wavevectors": 2, "frequency_cm-1": 31, "speed_km_per_s": 5.7, "lifetime_ps": 40, "percent_of_heat": 1.9}, {"branch": 1, "at": "q = (1/11, 0, −1/9)", "equivalent_wavevectors": 2, "frequency_cm-1": 17, "speed_km_per_s": 2.9, "lifetime_ps": 150, "percent_of_heat": 1.8}, {"branch": 3, "at": "q = (0, 1/5, 0)", "equivalent_wavevectors": 2, "frequency_cm-1": 38, "speed_km_per_s": 5.8, "lifetime_ps": 30, "percent_of_heat": 1.8}, {"branch": 3, "at": "q = (1/11, 1/5, −1/9)", "equivalent_wavevectors": 4, "frequency_cm-1": 49, "speed_km_per_s": 5.6, "lifetime_ps": 22, "percent_of_heat": 1.8}, {"branch": 3, "at": "q = (1/11, 0, 1/9)", "equivalent_wavevectors": 2, "frequency_cm-1": 33, "speed_km_per_s": 5.2, "lifetime_ps": 57, "percent_of_heat": 1.8}, {"branch": 3, "at": "q = (1/11, 1/5, 0)", "equivalent_wavevectors": 4, "frequency_cm-1": 48, "speed_km_per_s": 5.7, "lifetime_ps": 19, "percent_of_heat": 1.7}], "heat_capacity_weighted_anharmonic_linewidth_percent_of_frequency": 1.9, "cubic_forces_at_classical_thermal_displacements_percent_of_harmonic": 16, "four_phonon_percent_of_heat_carrying_phonons_scattering": 8, "tunnelling_percent_of_conductivity": 3}, "measured": ["Measured: thermal conductivity 6.3 W/(m K) (single crystal, in the basal plane, 300 K, time-resolved magneto-optical Kerr effect).", "Measured: thermal conductivity 1.1 W/(m K) (single crystal, along c, 300 K, time-resolved magneto-optical Kerr effect)."], "structure": {"cell": {"a": 6.03, "b": 10.45, "c": 6.781, "beta": 107.02}, "sites": [["Mn", "4g", 0, 0.1673, 0], ["P", "4i", 0.4438, 0, 0.8305], ["S", "4i", 0.2558, 0, 0.248], ["S", "8j", 0.2449, 0.3373, 0.2497]], "relaxed_in": "r²SCAN+rVV10", "starting_structure": "a calculated one from the Materials Project"}, "ground_state": {"method": "r²SCAN+rVV10", "program": "dft", "energy_above_hull_meV_per_atom": 0, "magnetic_order": "antiferromagnetic"}, "notes_on_the_results": {"notes": ["The direction of the lowest principal value lies 2° from the normal to a and b.", "The conductivity would be 10% higher without four-phonon scattering, and 1% lower in the relaxation-time approximation.", "Our own correction for the longest sound waves, which phono3py's mesh samples poorly, gives 12% of the conductivity.", "Tunnelling isn't calculated again for the mean values without four-phonon scattering, with one isotope of each element and in grains, but is held at 0.15 W/(m K).", "By the fitted force constants, the lowest optical mode at Γ is 77 cm⁻¹, with 68% of its kinetic energy on Mn and 32% on S (22% on S2); and the lowest mode of the waves that double the cell, at q = (0, 0, 1/2), is 28 cm⁻¹, moving the atoms mostly along b, with 51% of its kinetic energy on S (34% on S2 and 17% on S1), 32% on Mn and 17% on P. Under 40 cm⁻¹ the fit can be off by tens of cm⁻¹, and can hide a weak instability.", "A separate calculation of its harmonic spectrum, by frozen waves, found no imaginary mode at its own wavevectors."]}, "run_times": {"this_property": ["Drawing of randomly displaced supercells: 2 s on 4 vCPUs (AMD EPYC).", "r²SCAN+rVV10 single point, 146 runs (spin-polarised): from 8 s (30 atoms, 2×2×2 k-mesh) to 43 s (50 atoms, 12 k-points) on 16 vCPUs (AMD EPYC), summing to 40 min.", "PBEsol+U single point (10 atoms, 48 k-points, spin-polarised): 13 s on 4 vCPUs (AMD EPYC).", "PBEsol+U relaxation (10 atoms, 48 k-points, spin-polarised, 9 steps): 49 s on 4 vCPUs (AMD EPYC).", "PBEsol+U relaxation (10 atoms, 180 k-points, spin-polarised, 2 steps): 10 s on 16 vCPUs (AMD EPYC).", "PBEsol+U single point with band energies, 2 runs (10 atoms, 180 k-points, spin-polarised): 15 s (bands at 33 k-points) and 20 s (bands at 99 k-points) on 16 vCPUs (AMD EPYC).", "PBEsol+U single point with band energies (10 atoms, 180 k-points, bands at 11 k-points, spin-polarised): 38 s on 4 vCPUs (AMD EPYC).", "PBEsol+U DFPT permittivity and Born charges with their ground state (10 atoms, 80 k-points, 96-point k-mesh for the field's response in a reduced basis, 576-point k-mesh for the sum of the electric susceptibility, spin-polarised): 2.5 min on 16 vCPUs (AMD EPYC).", "phono3py and FourPhonon, phonon Boltzmann transport with three-phonon scattering and randomly sampled four-phonon processes, after a fit of force constants to given forces (10 atoms, 990 three-phonon q-points): 4.2 min on 16 vCPUs (Intel Xeon).", "Together these used 13 vCPU-hours."]}}